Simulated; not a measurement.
{"formula": "LiGdSn", "space_group": "P6_3mc", "property": "magnetic ground state among collinear orders", "method": {"name": "r²SCAN", "program": "dft", "known_error": "On compounds whose moments are Gd's in our tests, it told rightly whether a magnet has a net moment or is an antiferromagnet in 74 of 88, and gave a net moment to 14 of the 68 antiferromagnets. Its competing phases and elements may have used any of our builds. Put on one zero, their energies agreed within 0.13 meV per atom in nine of ten, but about one magnetic run in fifty ended in another state."}, "notes": ["The moments are spins alone, and a site's is that within a sphere whose radius is about 0.4 of its atom's shortest bond.", "A label such as Gd1 counts that element's sites, in the structure's order.", "The values with spin–orbit coupling rest on a further run, with no atom moved and the spins started along c. All the others leave it out.", "The polarisation is averaged over about 0.1 eV.", "r²SCAN can choose the wrong magnetic order in a metal."], "caution": "Some of these results are doubtful; see the notes after them.", "values": {"magnetic_order": "ferrimagnetic", "kind_of_order_is_decided_in_this_method": false, "net_moment_μB_per_formula_unit": 0.0, "site_moments_μB": {"Gd1": 7.2, "Gd2": [7.19, -7.2]}, "spin_polarisation_at_fermi_level_percent": 2, "with_spin_orbit": {"sizes_of_spin_moments_μB": {"Gd": 7.17}}, "without_it_on_the_same_k_points": {"sizes_of_spin_moments_μB": {"Gd": 7.2}}, "list_of_orders": [{"order": "the ground state's order (spins opposed in none of the Gd1–Gd1 pairs at 3.72 Å, none of the Gd2–Gd2 pairs at 3.74 Å, 2/3 at 4.40 Å and 2/3 of the Gd1–Gd2 pairs at 4.71 Å)", "energy_meV_per_magnetic_atom": -10.6}, {"order": "spins opposed in none of the Gd1–Gd1 pairs at 3.72 Å, none of the Gd2–Gd2 pairs at 3.74 Å, none at 4.40 Å and all of the Gd1–Gd2 pairs at 4.71 Å", "energy_meV_per_magnetic_atom": -9.9}, {"order": "spins opposed in none of the Gd1–Gd1 pairs at 3.72 Å, none of the Gd2–Gd2 pairs at 3.74 Å, 2/3 at 4.40 Å and 1/3 of the Gd1–Gd2 pairs at 4.71 Å", "energy_meV_per_magnetic_atom": -7.5}, {"order": "spins opposed in all of the Gd1–Gd1 pairs at 3.72 Å, none of the Gd2–Gd2 pairs at 3.74 Å, 2/3 at 4.40 Å and half of the Gd1–Gd2 pairs at 4.71 Å", "energy_meV_per_magnetic_atom": -4.4}, {"order": "parallel spins", "energy_meV_per_magnetic_atom": 0}]}, "structure": {"cell": {"a": 9.415, "c": 7.438}, "sites": [["Li", "2b", "1/3", "2/3", 0], ["Li", "6c", 0.1668, 0.8332, 0.3875], ["Gd", "2a", 0, 0, 0.176], ["Gd", "6c", 0.489, 0.511, 0.6807], ["Sn", "2b", "1/3", "2/3", 0.4127], ["Sn", "6c", 0.1668, 0.8332, 0.9439]], "relaxed_in": "r²SCAN", "starting_structure": "a calculated one from the Materials Project"}, "ground_state": {"method": "r²SCAN", "program": "dft", "energy_above_hull_meV_per_atom": 0}, "notes_on_the_results": {"notes": ["By their coarse meshes of k-points, the list's energies can be several meV off.", "Learned potentials relaxed some other structures of this formula and put them higher, and DFT didn't calculate them, so one may still be lower.", "The magnetic order is undecided, since the lowest states are too close to rank with confidence. One of them has a net moment of 3.5 μB per formula unit, and the values are for another. Its opposed Gd moments are equal, as in an antiferromagnet, and it counts as ferrimagnetic only because no symmetry relates their sites. Spins are parallel out to 3.74 Å, and opposed in 2/3 of the Gd2–Gd2 pairs at 4.40 Å and in 2/3 of the Gd1–Gd2 pairs at 4.71 Å.", "This is the lowest state found from 27 collinear starts. The list's distances and energies, per Gd, are from rougher runs with fewer k-points, on the structure relaxed from parallel spins. With the full k-points, and relaxed only where that promised a gain, this state lies 9.6 meV per Gd below parallel spins. Relaxing this order promised next to no gain, so its structure is the one to which the parallel start relaxed. The list leaves out further states, from −6.3 up.", "By our own fit to the orders' energies, the couplings compete. So a non-collinear order, which this search leaves out, may be lower."]}}